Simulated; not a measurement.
{"formula": "Na2SnAs2Se6", "space_group": "P-3", "property": "band gap", "method": {"name": "HSE06, without phonons or spin–orbit coupling, but for the values that name the coupling", "program": "dft", "known_error": "In our tests on 27 semiconductors to which it gave under 1 eV, HSE06 missed the measured gap by 0.2 eV on average."}, "notes": ["HSE06's band edges were sought on its k-mesh, at points where the ground state's bands lie at or near their edges, and where its own levels pointed to a narrower gap. So a place that symmetry doesn't fix is usually taken from those bands, and is only rough.", "The change that spin–orbit coupling makes to the gap is from HSE06 made self-consistent with it.", "Coordinates of k are in the reciprocal axes of the conventional cell."], "values": {"band_gap_eV": 0.98, "gap_type": "indirect", "valence_top_at": "near k = (0.32, −0.1, 0.41)", "conduction_bottom_at": "Γ", "least_direct_gap_eV": 1.53, "least_direct_gap_at": "near k = (0.06, 0, 0)", "band_gap_with_spin_orbit_eV": 0.98, "least_direct_gap_with_spin_orbit_eV": 1.45}, "structure": {"cell": {"a": 6.895, "c": 6.801}, "sites": [["Na", "2d", "1/3", "2/3", 0.4044], ["Sn", "1a", 0, 0, 0], ["As", "2d", "1/3", "2/3", 0.9389], ["Se", "6g", 0.0732, 0.3389, 0.7543]], "relaxed_in": "r²SCAN+rVV10", "starting_structure": "a calculated one, made by putting other elements into a structure from the Materials Project or the Crystallography Open Database and relaxing it with the learned potential PET-OMat"}, "ground_state": {"method": "r²SCAN+rVV10", "program": "dft", "energy_above_hull_meV_per_atom": 4, "band_gap_eV": 0.63, "band_gap_with_spin_orbit_eV": 0.63, "magnetic_order": "none"}, "run_times": {"this_property": ["HSE06 single point with band energies, 2 runs (11 atoms, bands at 2 k-points): 28 s (18 k-points) and 85 s (4×4×4 k-mesh) on 16 vCPUs (Intel Xeon).", "HSE06+SOC single point with band energies (11 atoms, 18 k-points, bands at 2 k-points): 2.7 min on 32 vCPUs (Intel Xeon).", "Together these used 2.0 vCPU-hours."]}}